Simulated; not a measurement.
{"series": "recombinative desorption, as the crystal changes (reaction: H* + H* → H₂(g); face: (10-10); cover of the other sites: none; site: two bonded surface atoms)", "what_changes": "the crystal", "about": "These values are gathered from the members' own records, and the series may have further members that aren't given here. A pair of members is compared in the methods that have both. The methods disagree on it if two put it in opposite orders, each by more than any stated margin, and it's otherwise too close to tell if one is within that margin. Signs are counted likewise. A percentage is null where the mean size is within the margin. Agreement between methods doesn't show that they're right.", "quantities": [{"quantity": "the barrier from the lowest earlier minimum on the surface to the saddle, in eV", "methods_and_checks": ["Plane-wave PAW DFT on slabs in the DFT code, with no zero-point terms. A learned potential proposed the structures, r²SCAN+rVV10 converged them, and any other method is a single point on those. This sort of step missed our check against measurements. Against 6 measured barriers to the desorption of H₂ from Si, Ge and diamond, and of HCl and HBr from Ge, with zero-point terms added and the lowest of our mechanisms for each, r²SCAN+rVV10 was off by 0.33 eV on average (15% of their mean size), and too high in 4. On the same structures the error was 0.34 eV (15%) in HSE06-D3(BJ), 0.43 eV (19%) in rev-vdW-DF2, 0.49 eV (21%) in RPBE. Of 8 differences over 0.3 eV between those cases, r²SCAN+rVV10 had the right sign in 8, and was off by 0.63 eV (39%) on average. Most of the references rest on desorption peaks with an assumed prefactor, and are uncertain by about 15%. The largest misses, on diamond, are each for one mechanism. RPBE has no dispersion term, so can put a state that dispersion binds, as it does a large adsorbed molecule, far too high. The methods' agreement is therefore also counted without it."], "members": [{"member": "AlN, at two bonded surface atoms (Al–H and N–H)", "r²SCAN+rVV10": 1.86, "HSE06-D3(BJ)": 1.94, "rev-vdW-DF2": 1.8, "RPBE": 1.82, "ωB97M-V": 2.07}, {"member": "Al₀.₂₅Ga₀.₇₅N, at two bonded surface atoms (Ga–H and N–H)", "r²SCAN+rVV10": 2.49, "HSE06-D3(BJ)": 2.54, "rev-vdW-DF2": 2.41, "RPBE": 2.42, "ωB97M-V": 2.69}, {"member": "Al₀.₅Ga₀.₅N, at two bonded surface atoms (Ga–H and N–H)", "r²SCAN+rVV10": 2.44, "HSE06-D3(BJ)": 2.49, "rev-vdW-DF2": 2.36, "RPBE": 2.38, "ωB97M-V": 2.64}, {"member": "GaN, at two bonded surface atoms (Ga–H and N–H)", "r²SCAN+rVV10": 2.47, "HSE06-D3(BJ)": 2.53, "rev-vdW-DF2": 2.39, "RPBE": 2.4, "ωB97M-V": 2.68}, {"member": "InN, at two bonded surface atoms (In–H and N–H)", "r²SCAN+rVV10": 2.44, "HSE06-D3(BJ)": 2.53, "rev-vdW-DF2": 2.33, "RPBE": 2.35}, {"member": "In₀.₂₅Ga₀.₇₅N, at two bonded surface atoms (Ga–H and N–H)", "r²SCAN+rVV10": 2.4, "HSE06-D3(BJ)": 2.46, "rev-vdW-DF2": 2.32, "RPBE": 2.34, "ωB97M-V": 2.62}], "agreement": {"margin": 0.03, "all methods but RPBE": {"on_each_member's_sign": {"agree": 6, "disagree": 0}, "on_each_pair's_order": {"agree": 8, "disagree": 0, "too_close_to_tell": 7}}, "all methods": {"on_each_member's_sign": {"agree": 6, "disagree": 0}, "on_each_pair's_order": {"agree": 8, "disagree": 0, "too_close_to_tell": 7}}, "HSE06-D3(BJ) against r²SCAN+rVV10": {"on_each_member's_sign": {"agree": 6, "disagree": 0}, "on_each_pair's_order": {"agree": 9, "disagree": 0, "too_close_to_tell": 6}, "mean_difference": 0.065, "mean_absolute_difference_as_percent_of_the_mean_size": 2.8, "mean_absolute_difference_in_changes_between_members_as_percent_of_their_mean_size": 8.6}, "rev-vdW-DF2 against r²SCAN+rVV10": {"on_each_member's_sign": {"agree": 6, "disagree": 0}, "on_each_pair's_order": {"agree": 10, "disagree": 0, "too_close_to_tell": 5}, "mean_difference": -0.0817, "mean_absolute_difference_as_percent_of_the_mean_size": 3.5, "mean_absolute_difference_in_changes_between_members_as_percent_of_their_mean_size": 7.4}, "ωB97M-V against r²SCAN+rVV10": {"on_each_member's_sign": {"agree": 5, "disagree": 0}, "on_each_pair's_order": {"agree": 7, "disagree": 0, "too_close_to_tell": 3}, "mean_difference": 0.208, "mean_absolute_difference_as_percent_of_the_mean_size": 8.9, "mean_absolute_difference_in_changes_between_members_as_percent_of_their_mean_size": 3.8}, "RPBE against r²SCAN+rVV10": {"on_each_member's_sign": {"agree": 6, "disagree": 0}, "on_each_pair's_order": {"agree": 10, "disagree": 0, "too_close_to_tell": 5}, "mean_difference": -0.065, "mean_absolute_difference_as_percent_of_the_mean_size": 2.8, "mean_absolute_difference_in_changes_between_members_as_percent_of_their_mean_size": 8.6}}}, {"quantity": "the largest rise on the whole way from the reactants to the products, any desorption included, in eV", "methods_and_checks": ["Plane-wave PAW DFT on slabs in the DFT code, with no zero-point terms. A learned potential proposed the structures, r²SCAN+rVV10 converged them, and any other method is a single point on those. This sort of step missed our check against measurements. Against 6 measured barriers to the desorption of H₂ from Si, Ge and diamond, and of HCl and HBr from Ge, with zero-point terms added and the lowest of our mechanisms for each, r²SCAN+rVV10 was off by 0.33 eV on average (15% of their mean size), and too high in 4. On the same structures the error was 0.34 eV (15%) in HSE06-D3(BJ), 0.43 eV (19%) in rev-vdW-DF2, 0.49 eV (21%) in RPBE. Of 8 differences over 0.3 eV between those cases, r²SCAN+rVV10 had the right sign in 8, and was off by 0.63 eV (39%) on average. Most of the references rest on desorption peaks with an assumed prefactor, and are uncertain by about 15%. The largest misses, on diamond, are each for one mechanism. RPBE has no dispersion term, so can put a state that dispersion binds, as it does a large adsorbed molecule, far too high. The methods' agreement is therefore also counted without it."], "members": [{"member": "AlN, at two bonded surface atoms (Al–H and N–H)", "r²SCAN+rVV10": 1.86, "HSE06-D3(BJ)": 1.94, "rev-vdW-DF2": 1.8, "RPBE": 1.82, "ωB97M-V": 2.07}, {"member": "Al₀.₂₅Ga₀.₇₅N, at two bonded surface atoms (Ga–H and N–H)", "r²SCAN+rVV10": 2.49, "HSE06-D3(BJ)": 2.54, "rev-vdW-DF2": 2.41, "RPBE": 2.42, "ωB97M-V": 2.69}, {"member": "Al₀.₅Ga₀.₅N, at two bonded surface atoms (Ga–H and N–H)", "r²SCAN+rVV10": 2.44, "HSE06-D3(BJ)": 2.49, "rev-vdW-DF2": 2.36, "RPBE": 2.38, "ωB97M-V": 2.64}, {"member": "GaN, at two bonded surface atoms (Ga–H and N–H)", "r²SCAN+rVV10": 2.47, "HSE06-D3(BJ)": 2.53, "rev-vdW-DF2": 2.39, "RPBE": 2.4, "ωB97M-V": 2.68}, {"member": "InN, at two bonded surface atoms (In–H and N–H)", "r²SCAN+rVV10": 2.44, "HSE06-D3(BJ)": 2.53, "rev-vdW-DF2": 2.33, "RPBE": 2.35}, {"member": "In₀.₂₅Ga₀.₇₅N, at two bonded surface atoms (Ga–H and N–H)", "r²SCAN+rVV10": 2.4, "HSE06-D3(BJ)": 2.46, "rev-vdW-DF2": 2.32, "RPBE": 2.34, "ωB97M-V": 2.62}], "agreement": {"margin": 0.03, "all methods but RPBE": {"on_each_member's_sign": {"agree": 6, "disagree": 0}, "on_each_pair's_order": {"agree": 8, "disagree": 0, "too_close_to_tell": 7}}, "all methods": {"on_each_member's_sign": {"agree": 6, "disagree": 0}, "on_each_pair's_order": {"agree": 8, "disagree": 0, "too_close_to_tell": 7}}, "HSE06-D3(BJ) against r²SCAN+rVV10": {"on_each_member's_sign": {"agree": 6, "disagree": 0}, "on_each_pair's_order": {"agree": 9, "disagree": 0, "too_close_to_tell": 6}, "mean_difference": 0.065, "mean_absolute_difference_as_percent_of_the_mean_size": 2.8, "mean_absolute_difference_in_changes_between_members_as_percent_of_their_mean_size": 8.6}, "rev-vdW-DF2 against r²SCAN+rVV10": {"on_each_member's_sign": {"agree": 6, "disagree": 0}, "on_each_pair's_order": {"agree": 10, "disagree": 0, "too_close_to_tell": 5}, "mean_difference": -0.0817, "mean_absolute_difference_as_percent_of_the_mean_size": 3.5, "mean_absolute_difference_in_changes_between_members_as_percent_of_their_mean_size": 7.4}, "ωB97M-V against r²SCAN+rVV10": {"on_each_member's_sign": {"agree": 5, "disagree": 0}, "on_each_pair's_order": {"agree": 7, "disagree": 0, "too_close_to_tell": 3}, "mean_difference": 0.208, "mean_absolute_difference_as_percent_of_the_mean_size": 8.9, "mean_absolute_difference_in_changes_between_members_as_percent_of_their_mean_size": 3.8}, "RPBE against r²SCAN+rVV10": {"on_each_member's_sign": {"agree": 6, "disagree": 0}, "on_each_pair's_order": {"agree": 10, "disagree": 0, "too_close_to_tell": 5}, "mean_difference": -0.065, "mean_absolute_difference_as_percent_of_the_mean_size": 2.8, "mean_absolute_difference_in_changes_between_members_as_percent_of_their_mean_size": 8.6}}}, {"quantity": "the reaction energy, in eV", "methods_and_checks": ["Plane-wave PAW DFT on slabs in the DFT code, with no zero-point terms. A learned potential proposed the structures, r²SCAN+rVV10 converged them, and any other method is a single point on those. This sort of step missed our check against measurements. Against 6 measured barriers to the desorption of H₂ from Si, Ge and diamond, and of HCl and HBr from Ge, with zero-point terms added and the lowest of our mechanisms for each, r²SCAN+rVV10 was off by 0.33 eV on average (15% of their mean size), and too high in 4. On the same structures the error was 0.34 eV (15%) in HSE06-D3(BJ), 0.43 eV (19%) in rev-vdW-DF2, 0.49 eV (21%) in RPBE. Of 8 differences over 0.3 eV between those cases, r²SCAN+rVV10 had the right sign in 8, and was off by 0.63 eV (39%) on average. Most of the references rest on desorption peaks with an assumed prefactor, and are uncertain by about 15%. The largest misses, on diamond, are each for one mechanism. RPBE has no dispersion term, so can put a state that dispersion binds, as it does a large adsorbed molecule, far too high. The methods' agreement is therefore also counted without it."], "members": [{"member": "AlN, at two bonded surface atoms (Al–H and N–H)", "r²SCAN+rVV10": 1.71, "HSE06-D3(BJ)": 1.82, "rev-vdW-DF2": 1.56, "RPBE": 1.41, "ωB97M-V": 1.76}, {"member": "Al₀.₂₅Ga₀.₇₅N, at two bonded surface atoms (Ga–H and N–H)", "r²SCAN+rVV10": 1.97, "HSE06-D3(BJ)": 2.05, "rev-vdW-DF2": 1.79, "RPBE": 1.61, "ωB97M-V": 2.05}, {"member": "Al₀.₅Ga₀.₅N, at two bonded surface atoms (Ga–H and N–H)", "r²SCAN+rVV10": 1.91, "HSE06-D3(BJ)": 2.0, "rev-vdW-DF2": 1.73, "RPBE": 1.57, "ωB97M-V": 1.99}, {"member": "GaN, at two bonded surface atoms (Ga–H and N–H)", "r²SCAN+rVV10": 1.94, "HSE06-D3(BJ)": 2.02, "rev-vdW-DF2": 1.75, "RPBE": 1.57, "ωB97M-V": 2.03}, {"member": "InN, at two bonded surface atoms (In–H and N–H)", "r²SCAN+rVV10": 1.98, "HSE06-D3(BJ)": 2.11, "rev-vdW-DF2": 1.76, "RPBE": 1.62}, {"member": "In₀.₂₅Ga₀.₇₅N, at two bonded surface atoms (Ga–H and N–H)", "r²SCAN+rVV10": 1.87, "HSE06-D3(BJ)": 1.96, "rev-vdW-DF2": 1.69, "RPBE": 1.53, "ωB97M-V": 1.96}], "agreement": {"margin": 0.03, "all methods but RPBE": {"on_each_member's_sign": {"agree": 6, "disagree": 0}, "on_each_pair's_order": {"agree": 9, "disagree": 0, "too_close_to_tell": 6}}, "all methods": {"on_each_member's_sign": {"agree": 6, "disagree": 0}, "on_each_pair's_order": {"agree": 9, "disagree": 0, "too_close_to_tell": 6}}, "HSE06-D3(BJ) against r²SCAN+rVV10": {"on_each_member's_sign": {"agree": 6, "disagree": 0}, "on_each_pair's_order": {"agree": 12, "disagree": 0, "too_close_to_tell": 3}, "mean_difference": 0.0967, "mean_absolute_difference_as_percent_of_the_mean_size": 5.1, "mean_absolute_difference_in_changes_between_members_as_percent_of_their_mean_size": 20.2}, "rev-vdW-DF2 against r²SCAN+rVV10": {"on_each_member's_sign": {"agree": 6, "disagree": 0}, "on_each_pair's_order": {"agree": 10, "disagree": 0, "too_close_to_tell": 5}, "mean_difference": -0.183, "mean_absolute_difference_as_percent_of_the_mean_size": 9.7, "mean_absolute_difference_in_changes_between_members_as_percent_of_their_mean_size": 22.6}, "ωB97M-V against r²SCAN+rVV10": {"on_each_member's_sign": {"agree": 5, "disagree": 0}, "on_each_pair's_order": {"agree": 7, "disagree": 0, "too_close_to_tell": 3}, "mean_difference": 0.078, "mean_absolute_difference_as_percent_of_the_mean_size": 4.1, "mean_absolute_difference_in_changes_between_members_as_percent_of_their_mean_size": 15.3}, "RPBE against r²SCAN+rVV10": {"on_each_member's_sign": {"agree": 6, "disagree": 0}, "on_each_pair's_order": {"agree": 12, "disagree": 0, "too_close_to_tell": 3}, "mean_difference": -0.345, "mean_absolute_difference_as_percent_of_the_mean_size": 18.2, "mean_absolute_difference_in_changes_between_members_as_percent_of_their_mean_size": 25.6}}}]}